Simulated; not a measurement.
{"formula": "AgZn3InS5", "space_group": "P1", "property": "point defect", "of": {"defect": "Zn vacancy", "site": ["Zn", "1a", 0.4966, 0.3366, 0.0077]}, "method": {"name": "HSE06 supercell at one k-point, with the atoms held where r²SCAN left them after a search in PBEsol, and corrected for its size", "program": "VASP 6.6.1, with our DFT code for the band gap and the permittivities, and pydefect 0.10.1 for the correction", "known_error": "This sort of defect wasn't checked systematically, but donors' levels deeper than 0.1 eV were 0.3 eV from measured ones on average, and anion vacancies' 0.5 eV; it binds localised holes less deeply than our study in r²SCAN, by up to 2 eV in the widest gaps."}, "notes": ["Only the nearest neighbours are listed, so longer bonds may be left out.", "The remaining notes are on the crystal's structure and ground state.", "r²SCAN puts Cu's and Ag's filled d levels too high, so such a compound's gap is typically 0.6 to 1.1 eV too narrow, and can close."], "caution": "Some of these results are doubtful; see the notes after them.", "structure": {"cell": {"a": 6.433, "b": 6.788, "c": 10.397, "alpha": 70.84, "beta": 89.95, "gamma": 89.91}, "sites": [["Ag", "1a", 0, 0, 0], ["Ag", "1a", 0.498, 0.5224, 0.6046], ["Zn", "1a", 0.0013, 0.1942, 0.5921], ["Zn", "1a", 0.4951, 0.9396, 0.7926], ["Zn", "1a", 0.4966, 0.3366, 0.0077], ["Zn", "1a", 0.496, 0.1272, 0.4069], ["Zn", "1a", 0.9893, 0.3921, 0.2111], ["Zn", "1a", 0.9945, 0.8012, 0.4052], ["In", "1a", 0.4966, 0.7371, 0.1987], ["In", "1a", 0.9962, 0.603, 0.803], ["S", "1a", 0.3585, 0.8151, 0.3969], ["S", "1a", 0.3602, 0.1768, 0.5982], ["S", "1a", 0.3605, 0.3867, 0.2072], ["S", "1a", 0.3802, 0.6019, 0.8181], ["S", "1a", 0.3932, 0.0177, 0.9891], ["S", "1a", 0.8579, 0.9498, 0.785], ["S", "1a", 0.8591, 0.3456, 0.0143], ["S", "1a", 0.8622, 0.1266, 0.4004], ["S", "1a", 0.8807, 0.7168, 0.2165], ["S", "1a", 0.8926, 0.5239, 0.596]], "relaxed_in": "r²SCAN", "starting_structure": "a calculated one from the Materials Project"}, "values": {"host_band_gap_eV": 2.41, "stable_charges": [2, 0, -2], "further_charges_may_be_stable": true, "transition_levels": [{"charges": "+2/0", "above_valence_band_eV": 0.26, "below_conduction_band_eV": 2.15}, {"charges": "0/-2", "above_valence_band_eV": 0.86, "below_conduction_band_eV": 1.55}]}, "ground_state": {"method": "r²SCAN", "program": "our DFT code", "energy_above_hull_meV_per_atom": 15, "magnetic_order": "none"}, "notes_on_the_results": {"notes": ["Charges from +2 to −2 were calculated, in a supercell of 80 atoms whose images lie 12.2 Å apart. There, at one mean-value k-point, away from Γ, VASP relaxed 39 defect structures with PBEsol, and then, with r²SCAN, the best at each charge that the defect held. A relaxation stops, often at its first step in the second functional, once it is predicted to gain under 4 meV more in the first or 8 meV in the second, and that gain is counted. One that runs out of steps may have up to 50 meV left. The size correction (after Kumagai and Oba) uses a static permittivity of 8.7 to 9.1 by axis. Of three sites it is on the one that is lowest at a charge of −2, by 0.37 and 0.41 eV in PBEsol. Its other charges were started only there, and on another site its levels may differ. Of the six sites that Zn has, only three were calculated.", "VASP then ran HSE06 on five of the defect's structures and on the perfect cell, with the atoms held. Those are the states that were stable in r²SCAN or might become so, and the hybrid hasn't tested any other charge. The valence-band top is the perfect cell's highest level, moved by r²SCAN's step from its k-point to the true top, and the gap of 2.4 eV is HSE06's by our DFT code.", "As the Fermi level rises through the gap, the defect's charge goes from +2 to 0, then −2. (+2/0) lies 0.26 eV above the valence-band top and 2.15 eV below the conduction-band bottom. It takes more than one electron at once, and there the charge +1 lies at most 0.26 eV higher (which is what a free hole adds to the charge of 0), so the size of any negative U isn't known. (0/−2) lies 0.86 eV above the valence-band top and 1.55 eV below the conduction-band bottom. It takes more than one electron at once (negative U), and there the charge −1 lies 0.12 eV higher.", "Counting from the valence-band top, the study from r²SCAN's energies, in the same gap, has (+2/0) at 0.23 eV; (0/−1) unsettled at 0.55 eV; (−1/−2) at 0.97 eV. That study's energy at a charge of −1 isn't plain r²SCAN's, whose self-interaction tends to spread a carrier. The trapped hole's energy is taken from its orbital, as calculated in the same structure without that carrier.", "At a charge of −2, its 4 nearest S (at first 2.31 to 2.38 Å away) move about 0.05 Å inwards. At a charge of 0, one S atom nearby moves 1.0 Å, and then has 1 S at 2.10 Å, 1 Zn at 2.48 Å and 1 In at 2.56 Å, while one other S atom moves 0.8 Å. At a charge of +2, one S atom nearby moves 2.7 Å, into the empty site, and then has 2 S at 2.11 Å.", "With self-interaction taken out, the study in r²SCAN traps a hole 0.97 eV from the valence-band top, at a charge of −1. Methods can differ by half an eV or more on such a carrier, even on one structure.", "At a charge of 0 or above, the vacancy's holes can bond the anions around it in many ways. So further starting structures brought those anions together, or moved one towards the empty site. The most promising new structures, if any, were also relaxed in r²SCAN, and count where it finds them clearly lower. A still lower one isn't ruled out. That near the valence-band top, and at so high a charge, (+2/0) may not lie in the gap at all, given the error of the correction for the cell's size.", "The study in r²SCAN has these doubts, which the hybrid hasn't tested. With the Fermi level at the valence-band top, In on Zn's site and a distant vacancy of In together cost 0.9 eV less, so there this vacancy may turn into such a pair.", "HSE06 often makes so wide a gap too narrow, by a few tenths of an eV or, in the widest, by over 2 eV, so levels may lie further from one edge or both than is given, and one just inside the true gap may be missed."]}, "run_times": {"this_property": ["Our DFT code, r²SCAN single point (20 atoms, 24 k-points): 15 s on 4 vCPUs (AMD EPYC).", "Our DFT code, HSE06 single point (20 atoms, 24 k-points): 79 s on 32 vCPUs (AMD EPYC).", "Our DFT code, r²SCAN single point with band energies (20 atoms, 54 k-points, bands at 4 k-points): 31 s on 4 vCPUs (AMD EPYC).", "Our DFT code, r²SCAN DFPT Γ-point phonons, permittivity and Born charges with their ground state (20 atoms, 36 k-points, further k-points of its own for the field's response): 11 s on one H100 GPU.", "pydefect, finite-size charge corrections, 41 runs: 2 to 4 s each on 4 vCPUs, summing to 91 s.", "Its runs, timed or not, include those on the perfect crystal, and the semilocal search for the defect's structures."]}}